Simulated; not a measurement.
{"series": "Knocking H, kicked with any ligands of its own, off bare Si(100), with buckled dimers (p(2×2)), along the normal, after a modification (1 in the cell, or 0.8 per nm²)", "what_changes": "the modifier, and with it the site", "about": "These values are gathered from the members' own records, and the series may have further members that aren't given here. A pair of members is compared in the methods that have both. The methods disagree on it if two put it in opposite orders, each by more than any stated margin, and it's otherwise too close to tell if one is within that margin. Signs are counted likewise. A percentage is null where the mean size is within the margin. Agreement between methods doesn't show that they're right.", "quantities": [{"quantity": "the least kick that takes it off, in eV", "methods_and_checks": ["Molecular dynamics in r²SCAN in VASP, on few k-points, with each threshold found to within 3%. Where surfaces are compared, each has one site, chosen for its few bonds to the host, and beside a foreign atom if any is. It needn't be the easiest site. A group's atoms all get the same velocity, and the threshold for a recoil of just one of them could be quite different. A sample was searched again in other functionals. Three thresholds in r²SCAN were checked against electron-beam damage. A threshold's largest part is the energy to free an atom, which was checked by 24 elements' cohesive energies, without zero-point or spin–orbit terms. In r²SCAN those are a mean of 0.36 eV (6%) off, and the differences between elements 0.51 eV (25%), of which 94% have the right sign. The three thresholds meet the marks that were set beforehand, but those differences miss theirs, of 20%, so a comparison between elemental solids is rough."], "members": [{"member": "added HBr: H from atom 72, with 1 bond to Si", "r²SCAN": 3.59}, {"member": "added HCl: H from atom 73, with 1 bond to Si", "r²SCAN": 3.59}, {"member": "added HF: H from atom 72, with 1 bond to Si", "r²SCAN": 3.57}]}, {"quantity": "the frozen removal energy, in eV", "methods_and_checks": ["In VASP, on few k-points. The energy to take the kicked atoms far away with every atom frozen, theirs and the slab's, as single points on the r²SCAN structure. The slab and the free atoms are each neutral, and each the lowest that a few starting spins led to. The other methods start from r²SCAN's electronic states, and only rVV10 has long-range dispersion. Nothing relaxes, so it's more than a desorption energy. It can't be measured."], "members": [{"member": "added HBr: H from atom 72, with 1 bond to Si", "r²SCAN": 3.48, "r²SCAN+rVV10": 3.5, "PBEsol": 3.47, "RPBE": 3.32, "HSE06": 3.48}, {"member": "added HCl: H from atom 73, with 1 bond to Si", "r²SCAN": 3.48, "r²SCAN+rVV10": 3.49, "PBEsol": 3.47, "RPBE": 3.32, "HSE06": 3.47}, {"member": "added HF: H from atom 72, with 1 bond to Si", "r²SCAN": 3.47, "r²SCAN+rVV10": 3.48, "PBEsol": 3.45, "RPBE": 3.31, "HSE06": 3.46}], "agreement": {"margin": 0.1, "all methods": {"on_each_member's_sign": {"agree": 3, "disagree": 0}, "on_each_pair's_order": {"agree": 0, "disagree": 0, "too_close_to_tell": 3}}, "r²SCAN+rVV10 against r²SCAN": {"on_each_member's_sign": {"agree": 3, "disagree": 0}, "on_each_pair's_order": {"agree": 0, "disagree": 0, "too_close_to_tell": 3}, "mean_difference": 0.0133, "mean_absolute_difference_as_percent_of_the_mean_size": 0.4, "mean_absolute_difference_in_changes_between_members_as_percent_of_their_mean_size": null}, "PBEsol against r²SCAN": {"on_each_member's_sign": {"agree": 3, "disagree": 0}, "on_each_pair's_order": {"agree": 0, "disagree": 0, "too_close_to_tell": 3}, "mean_difference": -0.0133, "mean_absolute_difference_as_percent_of_the_mean_size": 0.4, "mean_absolute_difference_in_changes_between_members_as_percent_of_their_mean_size": null}, "RPBE against r²SCAN": {"on_each_member's_sign": {"agree": 3, "disagree": 0}, "on_each_pair's_order": {"agree": 0, "disagree": 0, "too_close_to_tell": 3}, "mean_difference": -0.16, "mean_absolute_difference_as_percent_of_the_mean_size": 4.6, "mean_absolute_difference_in_changes_between_members_as_percent_of_their_mean_size": null}, "HSE06 against r²SCAN": {"on_each_member's_sign": {"agree": 3, "disagree": 0}, "on_each_pair's_order": {"agree": 0, "disagree": 0, "too_close_to_tell": 3}, "mean_difference": -0.00667, "mean_absolute_difference_as_percent_of_the_mean_size": 0.2, "mean_absolute_difference_in_changes_between_members_as_percent_of_their_mean_size": null}}}]}